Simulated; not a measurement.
{"formula": "MgHgSn2As4", "space_group": "I-4", "property": "self-trapping of a carrier as a small polaron", "of": {"carrier": "electron"}, "method": {"name": "r²SCAN+rVV10 supercell at one k-point, searched from several distortions in PBEsol, with the carrier's self-interaction avoided by taking its energy from an orbital of the distorted, neutral cell and its forces from a run with a twentieth of it", "program": "VASP 6.6.1, with our DFT code for the permittivities", "known_error": "In 34 cases in oxides and halides, of which only three were free holes, it agreed with measurement on whether a carrier traps itself."}, "notes": ["A starting distortion around a single atom was calculated for Sn, and for no other element.", "Only a few of the crystal's bonds and sites were distorted, so a trap elsewhere isn't ruled out.", "The values leave out spin–orbit coupling.", "The remaining notes are on the crystal's structure and ground state.", "The ground state's two gaps alone don't show whether spin–orbit coupling has inverted the bands."], "caution": "The crystal's structure or ground state is in some doubt; see the notes after the results.", "structure": {"cell": {"a": 6.095, "c": 11.921}, "sites": [["Mg", "2a", 0, 0, 0], ["Hg", "2c", 0, 0.5, 0.25], ["Sn", "2b", 0, 0, 0.5], ["Sn", "2d", 0, 0.5, 0.75], ["As", "8g", 0.2467, 0.2518, 0.8766]], "relaxed_in": "r²SCAN+rVV10", "starting_structure": "a calculated one from the Open Quantum Materials Database"}, "values": {"trapping_energy_eV": 0.0}, "ground_state": {"method": "r²SCAN+rVV10", "program": "our DFT code", "energy_above_hull_meV_per_atom": 13, "magnetic_order": "none"}, "notes_on_the_results": {"notes": ["The supercell has 48 atoms, and its images lie 11.3 Å apart. In that cell, at one mean-value k-point, away from Γ, VASP relaxed three starting distortions with PBEsol, in which none bound the electron, and then the likeliest of them with r²SCAN+rVV10. In r²SCAN+rVV10, at that k-point, the undistorted cell's lowest empty orbital is 60% on As, 26% on Sn and 11% on Hg, counting only what lies within spheres about the atoms, which would miss much of it if it is s-like.", "No self-trapped electron was found. From the likeliest starting structure it spread too far to count as localised in both functionals, even when the forces that it exerts on the atoms were artificially increased. So the trapping energy is given as 0. A large polaron, wider than the cell, isn't ruled out.", "The remaining notes are on the crystal's structure and ground state.", "In r²SCAN+rVV10, a gap as narrow as this crystal's is often half the real one, or less."]}, "run_times": {"this_property": ["Our DFT code, r²SCAN single point, 2 runs (8 atoms): 10 s (4×4×4 k-mesh) and 21 s (200 k-points) on 4 vCPUs (Intel Xeon Platinum 8259CL).", "Our DFT code, r²SCAN single point with band energies, 3 runs (8 atoms, 5×5×5 k-mesh): from 15 s (bands at 3 k-points) to 30 s (bands at 97 k-points) on 4 vCPUs (Intel Xeon), summing to 62 s.", "Our DFT code, r²SCAN DFPT permittivity and Born charges with their ground state (8 atoms, 4×4×4 k-mesh): 3.4 min on 16 vCPUs (AMD EPYC).", "Our DFT code, r²SCAN DFPT Γ-point phonons with their ground state (8 atoms, 4×4×4 k-mesh): 11 min on 16 vCPUs (AMD EPYC).", "pydefect, finite-size charge corrections: 3 s on 4 vCPUs (AMD EPYC)."]}}